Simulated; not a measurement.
{"formula": "CaAgSn2", "space_group": "Cmcm", "property": "optical response and colour of a metal", "method": {"name": "r²SCAN", "program": "dft", "known_error": "In our tests on 21 metals, its reflectance near 633 nm missed the measured one by 4 percentage points in the median, but by 19 to 28 in copper, TiN and AuAl₂, and in an earlier test by 38 in VN."}, "notes": ["The spectrum is that of independent particles, without local fields or spin–orbit coupling. The free electrons' damping isn't calculated, but taken as 0.1 eV. The transitions between bands are smeared by 0.1 eV, and their lifetimes, which would smooth peaks and dips, are left out.", "A reflectance is a flat surface's at normal incidence, and the colour is that of its mirror reflection in daylight. They and ε are means over polarisations. The film is free-standing and has that mean ε, and the sunlight is AM1.5G. The sphere is far smaller than the wavelength, and a value for a range is a mean over photon energy. The dip is the lowest clear local minimum from 390 to 750 nm, and its place is only rough.", "r²SCAN puts the filled d bands of Ag too high, so any transitions from them begin too low, in a true metal by some tenths of an eV.", "The lowest plasmon is taken as the first energy at which ε₁ rises through zero with an ε₂ under 2, or under 5 if that zero is sharp. The strongest peak of energy loss can lie far higher. Over 8 eV ε₁ often grazes zero, so the plasmon can be many eV wide, and another zero could have counted. Its energy hasn't been tested against measurement.", "The remaining notes are on the crystal's structure and ground state.", "r²SCAN puts grey tin, the reference for Sn, about 0.1 eV per atom too far below white tin, the metal (against the real difference in Mehl et al., arXiv:2010.07168). So a metal's formation energy can be about 0.1 eV too high for each Sn atom, as our fit to measured intermetallics also finds, with a wide scatter. That changes its energy above the hull only where elemental Sn is a competing phase."], "structure": {"cell": {"a": 4.595, "b": 20.763, "c": 4.442}, "sites": [["Ca", "4c", 0, 0.1022, 0.25], ["Ag", "4c", 0, 0.3326, 0.25], ["Sn", "4c", 0, 0.4599, 0.25], ["Sn", "4c", 0, 0.7523, 0.25]], "relaxed_in": "r²SCAN", "starting_structure": "a calculated one from the Open Quantum Materials Database"}, "values": {"unscreened_plasma_energy_of_free_electrons_eV": 4.83, "least_unscreened_plasma_energy_over_polarisations_eV": 2.38, "polarisation_of_plasmon_and_onset": "along a", "lowest_plasmon_eV": 11.91, "interband_onset_eV": null, "reflectance_percent": {"450 nm": 51, "550 nm": 47, "633 nm": 50, "650 nm": 51}, "permittivity_at_633_nm": {"ε1": 2.7, "ε2": 15}, "dip_in_reflectance": {"wavelength_nm": 550, "reflectance_percent": 47}, "interband_ε2": {"0.5 eV": 20, "0.75 eV": 13, "1 eV": 20, "1.25 eV": 20, "1.5 eV": 15, "2 eV": 14, "3 eV": 16, "5 eV": 5.0}, "colour_CIELAB": {"L*": 75, "a*": 2, "b*": -3, "C*": 4}, "sunlight_absorbed_by_an_opaque_piece_percent": 42, "daylight_through_a_10_nm_film_percent": 27, "width_of_hyperbolic_range_eV": 0.14, "absorption_of_a_small_sphere_in_water_um2_per_um3": {"400 to 700 nm": 17, "700 to 1350 nm": 6.0}, "mean_interband_ε2_from_800_to_2500_nm": 17}, "ground_state": {"method": "r²SCAN", "program": "dft", "energy_above_hull_meV_per_atom": 65, "magnetic_order": "none"}, "notes_on_the_results": {"notes": ["The free electrons' plasma energy is 4.83 eV (6.0 along a, 2.4 along b and 5.4 along c). The plasmon is given for light polarised along a, where the crystal conducts best. That polarisation's ε₁ first rises through zero at 2.81 eV, but with an ε₂ of 8.5 that is too damped to count as a plasmon. The lowest zero that is sharp, or has little loss, is the plasmon at 11.91 eV.", "Up to 8 eV, the mean ε₂ of the transitions between bands has local peaks of 24 at 1.1 eV and 18 at 2.6 eV. For light polarised along a, the ε₂ of the transitions between bands is already over 1 at 0.3 eV, the lowest energy that is looked at, so no onset is given. A clear window, in which it stays under 1 just above the plasmon, is looked for only where the plasmon lies under 5 eV.", "At 633 nm, by axis, ε is −4.6 + 8.3i along a, 10 + 23i along b and 2.5 + 13i along c. Depending on the polarisation, it reflects 54% along a, 51% along b and 43% along c, a contrast of 11 points.", "The absorption of a small sphere of it in water has no strong, clear peak between 0.5 and 5 eV, but rises to 97 μm² per μm³ by 5 eV. The sphere's plasmon needs ε₁ near −3.5 and a small ε₂.", "From 0.75 eV to 0.89 eV the crystal is hyperbolic: ε₁ is negative for one polarisation and positive for another, and in both larger in size than ε₂. The loss matters least at 0.80 eV, where ε is −49 + 19i along a, 18 + 17i along b and −19 + 20i along c. Its lower end is set by the positive ε₁, and just beyond it ε is 16 + 16i along b. Its upper end is set by the positive ε₁, and just beyond it ε is 20 + 20i along b."]}, "run_times": {"this_property": ["r²SCAN single point with independent-particle optics (8 atoms, 320 k-points, 160-point k-mesh for the optics, 127 bands, k·p interpolation between the k-points): 2.2 min on 4 vCPUs (Intel Xeon)."]}}